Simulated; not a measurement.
{"step": "Si2H6* → 2 SiH3*", "covered_by": "Mo*, 24 in the cell, or 19.4 a nm²", "face": "tetragonal MoSi₂(112)", "about": "Part of a network of reactions for the thermal atomic layer deposition of MoSi2 on itself. The slab was cut from the crystal at rev-vdW-DF2's lattice (a = 3.215, c = 7.867 Å), and is 8.3 Å thick, with its lowest 57% of atoms held and Si outermost. In rev-vdW-DF2 it had the lowest surface energy of 19 endings of 9 low-index faces that aren't polar, each in its smallest cell, at chemical potentials midway between those of the film's equilibria with its two neighbouring solids. In rev-vdW-DF2's tests of this slab with Cl, CO and an adatom, a finer k-mesh than the energies' moved an energy of adsorption by up to 0.02 eV (1.8%), a wider cell (where the site was the same) by 0.03 eV (2.3%), and more held layers by 0.09 eV (7.4%), where the percentages are of those energies' mean size. Its outer atoms shift off their symmetric places, in patterns that lie within 0.02 eV a cell of one another. The film is taken to be this form of the crystal, though it may grow in another, or be amorphous.", "method": "Plane-wave PAW DFT in our DFT code. rev-vdW-DF2 made the structures and vibrations, from starts that learned potentials proposed, and r²SCAN+rVV10, optB88-vdW and RPBE are single points on those structures. optB88-vdW is close kin to rev-vdW-DF2, so their agreement shows little. RPBE has no dispersion, so it binds large fragments too weakly, to the slab and to each other. A star marks what is adsorbed. Energies are electronic, with no zero-point energy unless they say so. PET-MAD ran with D3 dispersion. The slab is Mo24Si60, with its lowest 48 atoms held, in a cell of 1.24 nm² by 30 Å, with a dipole correction. Its k-mesh is 2×2 shifted for structures and 3×3 for energies, which are extrapolated from a Gaussian smearing of 0.2 eV. Each energy had a search for lower electronic states. rev-vdW-DF2's also tested for a magnet, and the other methods have spin only where it found one. In a bond or a structure the slab's atoms are marked (s) and the layer's (l), and z is from the slab's highest atom under the layer alone. Atoms count as bonded within 1.22 times the sum of their covalent radii plus 0.1 Å, and hollows of different stacking aren't told apart. Wavenumbers are with the slab held still, so by the reduced mass the stretch of a bond to one of its atoms is too low, by up to about half where that atom is much the lighter. The layer is held still too, so the stretch of a heavy atom's bond to one of its light atoms can be several times too low. The layer serves as the surface. Its atoms stay near their places in the lowest arrangement found in which all touch the slab, and none of the slab's moves by over about 1.8 Å. Each energy is taken against that layer alone. Whatever the equation names is added to the whole layer. Whether such a layer would form, or last at a process's temperature, isn't tested here. Each reactant and product is at its lowest found, in a cell of its own with the whole layer.", "the_layer_alone_in_rev-vdW-DF2": {"copies_by_their_bonds": {"Mo to 1 Si": 9, "Mo to 2 Mo and 5 Si": 6, "Mo to 1 Mo and 2 Si": 3, "Mo to 1 Mo and 3 Si": 3, "Mo to 2 Si": 3}, "contacts_of_bonding_length_between_copies": {"Mo–Mo": 73}}, "search": "The learned potential PET-MAD began 36 scans and 80 guesses with the bonds half made, and refined the lowest. DFT tried 4 of its lowest paths, and a lower one may exist. Moves between sites are taken to be faster than the step.", "known_errors": ["Against 15 barriers of small molecules on Ru, Rh, Ir and NiAl, derived from measurements (three are those of functionals that match molecular beams, one of them RPBE), the mean absolute error was 0.41 eV (46% of the mean size) in rev-vdW-DF2, 0.50 (55%) in r²SCAN+rVV10, 0.35 (39%) in optB88-vdW and 0.16 (18%) in RPBE. On average rev-vdW-DF2 put the 7 from the gas 0.56 eV (77%) too low, the 5 splittings on the surface 0.29 eV (31%) too low and the 3 recombinations 0.28 eV (22%) too high. In rev-vdW-DF2, 29 differences between them of over 0.2 eV (0.87 on average) were 58% off, and 86% had the right sign. So rev-vdW-DF2 missed our pass mark (0.2 eV and 25%, with differences under 50% off and 85% right in sign). RPBE met it. Trends between faces are barely tested. No measured case had a halogen, a precursor or a large ligand, or was on Mo or a silicide.", "That check is of clean faces. Among spectators only two values were checked, water's binding among O on Ru and CO's barrier to burning among O on Rh (with 0.44 of a layer, against the measured 0.5), and the mean absolute error was 0.18 eV (20% of the mean size) in rev-vdW-DF2, 0.33 (37%) in r²SCAN+rVV10, 0.18 (21%) in optB88-vdW and 0.27 (30%) in RPBE. These are too few for a pass.", "A lower arrangement may exist. A fragment that is no step's reactant has seldom had such a start.", "Of 161 random states and tops on covered faces, a search twice as long from another seed found one lower by over 0.1 eV for 29 (18%), by 1.12 eV at most, and only a higher one for 25. It found one for 1 of the 2 that had none.", "In 14 random cases with no spin in the narrower cells, VASP's r²SCAN+rVV10 gave the saddles' heights over their two ends within 0.008 eV of this program's on average (1.0% of their mean size), and 0.04 eV at worst."], "outcome": "On the lowest proposed path DFT couldn't converge this step's saddle, so the barrier is only an estimate, which may be too high or too low. The top is no stationary point: DFT relaxed it with its reacting coordinates held where PET-MAD's path was highest, and with springs on any other bond within the adsorbate that was about to part. Its distances from the slab were held too, as a first relaxation slid away from that point or was otherwise unsound. ", "top_above_the_reactants_eV": {"clean": {"rev-vdW-DF2": 0.57, "r²SCAN+rVV10": 0.52, "optB88-vdW": 0.67, "RPBE": 0.73}}, "top_above_the_free_molecule_eV": {"clean": {"rev-vdW-DF2": 0.18, "r²SCAN+rVV10": 0.14, "optB88-vdW": 0.2, "RPBE": 0.94}}, "top_above_the_products_eV": {"clean": {"rev-vdW-DF2": 1.86, "r²SCAN+rVV10": 1.97, "RPBE": 2.08}}, "reaction_energy_eV": {"clean": {"rev-vdW-DF2": -1.29, "r²SCAN+rVV10": -1.45, "optB88-vdW": -1.28, "RPBE": -1.35}}, "in_rev-vdW-DF2": {"apart": {"Si2H6*": "Si to 4 Mo; H to 1 Mo (×3)", "SiH3*": "Si to 7 Mo; H to 1 Mo (×3)"}, "at_the_top": {"bonds_to_the_slab_Å": {"Si1–Mo(l)": [2.52, 2.55, 2.63, 2.86], "H2–Mo(l)": [1.9], "H3–Mo(l)": [1.91, 1.91], "H4–Mo(l)": [1.87], "Si5–Mo(l)": [3.03], "H7–Mo(l)": [2.03]}, "own_bonds_Å": {"Si1–H2": 1.73, "Si1–H3": 1.78, "Si1–H4": 1.74, "Si1–Si5": 2.42, "Si5–H6": 1.49, "Si5–H7": 1.62, "Si5–H8": 1.5}, "bader_charge_e": -0.83, "bader_charges_e": {"Si1": 0.73, "H2": -0.52, "H3": -0.5, "H4": -0.49, "Si5": 1.84, "H6": -0.64, "H7": -0.63, "H8": -0.63}, "work_function_eV": {"the_layer_alone": 4.26, "with_it": 4.36}, "wavenumbers_cm-1": "51 93 152 240 247 339 395 466 542 574 618 759 788 839 875 928 1056 1101 1293 1328 1395 1414 2128 2169"}}, "notes": ["Si2H6* is bound differently on the clean face (no bond to the slab), so the two faces' values are of unlike states.", "Past the top further bonds part, to give SiH2* + SiH* + 3 H*, so the path doesn't end at the equation's products."], "doubts": ["Some of these results are doubtful; see the notes after them."], "notes_on_the_results": {"doubts": ["Si2H6* moves distant atoms of the slab or the layer by up to 0.85 Å, so its energy may include a change of the face itself.", "In rev-vdW-DF2 3 of 4 starts of Si2H6* didn't stay as they were. The lowest of those became SiH2SiH2* + 2 H*, 0.86 eV below the given state, which may be short-lived.", "On PET-MAD 38 of 40 starts of Si2H6* broke up, so it may split as it lands. Its state is only the lowest that stayed whole.", "SiH3* moves distant atoms of the slab or the layer by up to 1.07 Å, so its energy may include a change of the face itself.", "In rev-vdW-DF2 1 of 2 starts of SiH3* didn't stay as they were. The lowest of those moved an atom of the surface by 1.8 Å, 0.57 eV below the given state, which may be short-lived.", "The top moves distant atoms of the slab or the layer by up to 0.53 Å, so its energy may include a change of the face itself."]}, "run_times": ["a search for a fragment's layers with the learned potential PET-MAD (112 atoms): 2,851 s on 16 vCPUs (AMD EPYC).", "anneals by molecular dynamics, and relaxations with a learned potential, and not DFT (108 atoms): 99 s on one shared H100.", "relaxations with a learned potential, and not DFT (108 atoms): 1 s on one shared H100.", "rev-vdW-DF2 relaxation of a slab in our DFT code, 5 runs (108 atoms): 120 to 332 s each on 16 vCPUs (AMD EPYC).", "rev-vdW-DF2 single point on a slab in our DFT code, with a search for lower electronic states, 4 runs (108 to 116 atoms): 24 to 408 s each on 16 vCPUs (AMD EPYC).", "a search for a fragment's poses with the learned potential PET-MAD (116 atoms): 932 s on 16 vCPUs (AMD EPYC).", "a search for a step's saddles with the learned potential PET-MAD (116 atoms): 5,258 s on 16 vCPUs (AMD EPYC).", "rev-vdW-DF2 search for a saddle and its ends in our DFT code, with the learned potential PET-MAD choosing the steps (116 atoms): 34,351 s on 16 vCPUs (Intel Xeon).", "r²SCAN+rVV10 single point on a slab in our DFT code, with a search for lower electronic states, 2 runs (108 to 116 atoms): 197 to 282 s each on 16 vCPUs (AMD EPYC).", "optB88-vdW single point on a slab in our DFT code, with a search for lower electronic states, 2 runs (108 to 116 atoms): 53 to 143 s each on 16 vCPUs (AMD EPYC, Intel Xeon).", "RPBE single point on a slab in our DFT code, with a search for lower electronic states, 2 runs (108 to 116 atoms): 65 to 80 s each on 16 vCPUs (AMD EPYC).", "rev-vdW-DF2 relaxation of a held top in our DFT code, with the learned potential PET-MAD choosing the steps (116 atoms): 1,581 s on 16 vCPUs (Intel Xeon).", "rev-vdW-DF2 force constants of an adsorbate by finite differences in our DFT code, 2 runs (116 atoms): 350 to 389 s each on 16 vCPUs (AMD EPYC)."]}